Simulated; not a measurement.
{"formula": "Re2OF8", "space_group": "C2/m", "property": "band gap", "method": {"name": "HSE06, without phonons or spin–orbit coupling, but for the values that name the coupling", "program": "dft", "known_error": "We have no test on such crystals, and in our tests on other compounds of early transition metals HSE06 was usually wider than the measured gap, mostly an edge of absorption, by 0.4 to 1.0 eV."}, "notes": ["The change that spin–orbit coupling makes to the gap is from HSE06 made self-consistent with it.", "Coordinates of k are in the reciprocal axes of the conventional cell."], "values": {"band_gap_eV": 1.02, "gap_type": "direct", "valence_top_at": "Γ", "conduction_bottom_at": "Γ", "least_direct_gap_eV": 1.02, "band_gap_with_spin_orbit_eV": 0.97, "least_direct_gap_with_spin_orbit_eV": 0.97}, "structure": {"cell": {"a": 6.284, "b": 8.655, "c": 5.677, "beta": 94.52}, "sites": [["Re", "4i", 0.0948, 0, 0.7007], ["O", "2a", 0, 0, 0], ["F", "4i", 0.2243, 0, 0.3841], ["F", "4i", 0.3798, 0, 0.7964], ["F", "8j", 0.1059, 0.2142, 0.7037]], "relaxed_in": "r²SCAN+rVV10", "starting_structure": "a calculated one from the Alexandria database"}, "ground_state": {"method": "r²SCAN+rVV10", "program": "dft", "energy_above_hull_meV_per_atom": 90, "band_gap_eV": 0.37, "band_gap_with_spin_orbit_eV": 0.35, "magnetic_order": "none"}, "notes_on_the_results": {"notes": ["The valence bands are as high at a point near k = (0, 0.4, 0), to within 0.01 eV."]}, "run_times": {"this_property": ["HSE06 single point with band energies, 2 runs (11 atoms): 13 s (3×3×3 k-mesh, bands at 2 k-points) and 29 s (5×5×5 k-mesh, bands at 6 k-points) on 16 vCPUs (Intel Xeon).", "HSE06+SOC single point with band energies (11 atoms, 3×3×3 k-mesh, bands at 2 k-points): 89 s on 16 vCPUs (Intel Xeon).", "Together these used 35 vCPU-minutes."]}}